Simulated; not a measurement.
{"formula": "Hf3Fe2Ir", "space_group": "P4/mmm", "property": "relaxed structure and formation energy", "method": {"name": "r²SCAN", "program": "dft", "known_error": "On magnetic metals in our tests, it missed measured formation enthalpies by 0.08 eV per atom and volumes by 2% on average. Its competing phases and elements may have used any of our builds. Put on one zero, their energies agreed within 0.13 meV per atom in nine of ten, but about one magnetic run in fifty ended in another state."}, "notes": ["A learned potential took the relaxation's first steps, and DFT finished it. No distortion of lower symmetry was looked for, except any that an order of spins or orbitals brings, so the crystal may be unstable against one.", "The values with spin–orbit coupling rest on a further run, with no atom moved and the spins started along c. All the others leave it out.", "The hull is built from a list of measured and predicted phases of these elements, in the same method. Most of those were relaxed by a learned potential and then loosely by DFT, which in a few left the potential's cell as it was.", "In our tests the cohesive energies of 22 transition metals missed by 0.4 eV per atom on average, and a compound carries its elements' errors in proportion.", "The states at the Fermi level are averaged over about 0.1 eV.", "A label such as Hf1 counts that element's sites, in the structure's order.", "The formation energy is relative to hcp Hf, ferromagnetic bcc Fe and fcc Ir.", "Our list of phases has no other structure of this formula, so none was compared.", "r²SCAN puts the magnetic metals Cr, Fe and Co too low in energy beside many of their compounds, so one that has been made can seem unstable, most of all where that element is among its competing phases. In our tests, the formation energies of CoSb, Co₂P, Zr₂Co, HfCo₂, FeGe, FeSi and Cr₃Si lay about 0.1 to 0.2 eV per atom above measured ones, but those of Pt's alloys with Cr or Fe (CrPt₃, FePt, FePt₃ and Fe₃Pt) lay about as far below.", "r²SCAN can give a metal moments that are too large, or that the real one lacks, and can choose the wrong order."], "structure": {"cell": {"a": 3.172, "c": 9.668}, "sites": [["Hf", "1a", 0, 0, 0], ["Hf", "2g", 0, 0, 0.3224], ["Fe", "2h", 0.5, 0.5, 0.1676], ["Ir", "1d", 0.5, 0.5, 0.5]], "relaxed_in": "r²SCAN", "before_relaxation": {"source": "a calculated one from the Alexandria database", "space_group": "P4/mmm", "cell": {"a": 3.214, "c": 9.454}, "sites": [["Hf", "1a", 0, 0, 0], ["Hf", "2g", 0, 0, 0.3251], ["Fe", "2h", 0.5, 0.5, 0.1661], ["Ir", "1d", 0.5, 0.5, 0.5]]}}, "values": {"formation_energy_eV_per_atom": -0.449, "energy_above_hull_meV_per_atom": 85, "cohesive_energy_eV_per_atom": 6.37, "band_gap_eV": 0.0, "states_at_fermi_level_per_eV_per_atom": 0.4, "unenhanced_sommerfeld_coefficient_mJ_per_K2_per_mol_of_atoms": 0.95, "density_g_per_cm3": 14.33, "volume_Å3_per_atom": 16.21, "magnetic_order": "ferromagnetic", "kind_of_order_is_decided_in_this_method": true, "net_moment_μB_per_formula_unit": 1.06, "formation_energy_with_spin_orbit_eV_per_atom": -0.457, "band_gap_with_spin_orbit_eV": 0.0, "states_at_fermi_level_with_spin_orbit_per_eV_per_atom": 0.4, "dimensions_of_bonding": 3, "is_polar": false, "nearest_neighbours_Å": {"Hf–Fe": 2.7, "Hf–Ir": 2.82}, "neighbours": {"Hf1": "8 Fe at 2.77 Å and 6 Hf (2 at 3.12 and 4 at 3.17 Å)", "Hf2": "4 Fe at 2.70 Å, 4 Ir at 2.82 Å and 6 Hf (1 at 3.12, 4 at 3.17 and 1 at 3.43 Å)", "Fe": "8 Hf (4 at 2.70 and 4 at 2.77 Å), 5 Fe (4 at 3.17 and 1 at 3.24 Å) and 1 Ir at 3.21 Å", "Ir": "8 Hf at 2.82 Å, 4 Ir at 3.17 Å and 2 Fe at 3.21 Å"}, "lowest_mixture_of_other_formulas": [{"formula": "HfFe2", "space_group": "Fd-3m", "share_of_atoms": 0.5, "formation_energy_eV_per_atom": -0.256, "structure_is_from": "the Materials Project"}, {"formula": "Hf2Ir", "space_group": "Pnma", "share_of_atoms": 0.5, "formation_energy_eV_per_atom": -0.812, "structure_is_from": "OQMD"}], "energy_above_that_mixture_meV_per_atom": 85}, "run_times": {"relaxation_and_ground_state": ["The learned potential PET-OMat, first guess at the structure, which DFT may not use (6 atoms): 9 s on 4 vCPUs (AMD EPYC).", "r²SCAN single point, 4 runs (6 atoms, spin-polarised): from 18 s (100 k-points) to 60 s (392 k-points, light settings) on 4 vCPUs, summing to 3.0 min.", "r²SCAN relaxation, 8 runs (spin-polarised): from 15 s (6 atoms, 968 k-points, 4 steps) to 2.1 min (12 atoms, 512 k-points, 5 steps) on 16 vCPUs (AMD EPYC), summing to 5.8 min.", "r²SCAN single point, 20 runs: from 10 s (6 atoms, 432 k-points, light settings) to 94 s (12 atoms, 242 k-points, spin-polarised, light settings) on 4 vCPUs, summing to 14 min.", "r²SCAN single point, 8 runs (spin-polarised): from 16 s (12 atoms, 256 k-points, light settings) to 1.8 min (24 atoms, 256 k-points) on 16 vCPUs (AMD EPYC), summing to 5.3 min.", "r²SCAN single point with band energies (6 atoms, 968 k-points, bands at 234 k-points, spin-polarised): 13 s on 16 vCPUs (AMD EPYC).", "r²SCAN single point with density of states (6 atoms, 243 k-points, 1,944-point k-mesh for the density of states, spin-polarised): 28 s on 4 vCPUs (Intel Xeon).", "r²SCAN+SOC single point with density of states (6 atoms, 243 k-points, 1,944-point k-mesh for the density of states): 28 s on 16 vCPUs (AMD EPYC).", "Together these used 4.4 vCPU-hours."]}}